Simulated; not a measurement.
{"formula": "Sc2Se3", "space_group": "Fddd", "property": "point defect", "of": {"defect": "Dy on Sc's site", "site": ["Sc", "16g", 0.125, 0.125, 0.3762]}, "method": {"name": "r²SCAN supercell at one k-point, searched from several starting structures in PBEsol, corrected for its size, and set against HSE06's band edges, with the 4f electrons of Dy held in the core, as many as Dy³⁺ has", "program": "VASP 6.6.1, with our DFT code for the band edges and the permittivity, and pydefect 0.10.1 for the correction", "known_error": "This sort of defect wasn't checked systematically, but donors' levels deeper than 0.1 eV were 0.4 eV from measured ones on average, and anion vacancies' 0.6 eV; any level at which the 4f shell of Dy gains or loses an electron is missing, and so is any charge that needs one; formation energies were 0.5 eV off for Schottky and Frenkel pairs, nearly all in halides, and a like calculation of neutral oxygen vacancies was 0.8 eV off."}, "notes": ["The 4f electrons of Dy are held in the core, so any band edge, level or trapping that they would bring is left out.", "An electron that might trap itself beside it wasn't sought. Only the nearest neighbours are listed, so longer bonds may be left out."], "structure": {"origin_choice": 2, "cell": {"a": 7.724, "b": 10.88, "c": 23.077}, "sites": [["Sc", "16g", 0.125, 0.125, 0.042], ["Sc", "16g", 0.125, 0.125, 0.3762], ["Se", "16e", 0.3704, 0.125, 0.125], ["Se", "32h", 0.1198, 0.3722, 0.2066]], "relaxed_in": "r²SCAN", "starting_structure": "a calculated one from the Materials Project"}, "values": {"host_band_gap_eV": 1.46, "stable_charges": [0], "transition_levels": [], "formation_energy_with_fermi_level_at_valence_band_top_eV": {"0": 0.16}, "formation_energy_with_fermi_level_in_mid_gap_eV": 0.16, "growth_for_these_energies": {"favours_the_defect": "most", "chemical_potentials_from_elements_at_0_K_eV": {"Dy": -2.46, "Sc": -1.88}, "in_equilibrium_with": ["solid Dy₂Se₃ (structure by analogy)"]}}, "ground_state": {"method": "r²SCAN", "program": "our DFT code", "energy_above_hull_meV_per_atom": 0, "magnetic_order": "none"}, "notes_on_the_results": {"notes": ["Charges from +2 to −2 were calculated, in a supercell of 60 atoms whose images lie 10.9 Å apart. There, at one mean-value k-point, away from Γ, VASP relaxed 14 defect structures with PBEsol, and then, with r²SCAN, the best at each charge that the defect held. A relaxation stops, often at its first step in the second functional, once it is predicted to gain under 4 meV more in the first or 8 meV in the second, and that gain is counted. One that runs out of steps may have up to 50 meV left. The size correction (after Kumagai and Oba) uses a static permittivity of 21 to 22 by axis. Of two sites it is on the one that is lowest at a charge of 0, by 0.10 eV in PBEsol. Its other charges were started only there, and on another site its levels may differ.", "Aligned by the mean electrostatic potential, HSE06's valence-band top lies 0.20 eV below r²SCAN's, and its conduction-band bottom 0.27 eV above r²SCAN's, whose gap is 0.99 eV with the supercell's settings. Unless it is said below, a deep level stays put while those edges move, so its depth changes by that edge's shift.", "The defect is neutral at every Fermi level, with no level in the gap.", "At a charge of 0, it has 6 Se at 2.78 to 2.82 Å, where Sc had 6 Se at 2.69 to 2.72 Å.", "The remaining notes are on the crystal's structure and ground state.", "At its size, the gap in r²SCAN is typically 20 to 40% too narrow, by our tests, and can be under half the real one."]}, "run_times": {"this_property": ["Our DFT code, r²SCAN single point (20 atoms, 25 k-points): 17 s on 4 vCPUs (Intel Xeon Platinum 8488C).", "Our DFT code, HSE06 single point (20 atoms, 32 k-points): 48 min on 32 vCPUs (AMD EPYC).", "Our DFT code, r²SCAN single point with band energies (20 atoms, 63 k-points, bands at 4 k-points): 27 s on 4 vCPUs (AMD EPYC).", "Our DFT code, r²SCAN DFPT Γ-point phonons, permittivity and Born charges with their ground state (20 atoms, 48 k-points, further k-points of its own for the field's response): 8 s on one H100 GPU.", "pydefect, finite-size charge corrections, 13 runs: 3 to 4 s each on 4 vCPUs (AMD EPYC), summing to 40 s.", "Its runs, timed or not, include those on the perfect crystal, and any on an element, but not those behind its hull of competing phases."]}}